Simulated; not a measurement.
{"formula": "BaVAs2O8", "space_group": "P2_1/c", "property": "a calculation that gave no result", "of": {"calculation": "magnetocrystalline anisotropy", "settings": {"functional": "r2SCAN", "self-consistent": false}}, "method": {"name": "magnetocrystalline anisotropy, for the crystal as relaxed in r²SCAN+U (U = 1 eV on V)", "program": "dft"}, "notes": ["The remaining notes are on the crystal's structure and ground state.", "A real form can lie above another if it is made at high pressure or temperature. DFT can also misrank two forms, as r²SCAN puts rutile above anatase, and hcp Co above bcc.", "r²SCAN+U can choose the wrong magnetic order, or give one to a crystal that really has none.", "A U can give moments to a compound with one d electron that really has none, as it does the metal SrVO₃, and VO₂, whose ions really pair."], "caution": "The crystal's structure or ground state is in some doubt; see the notes after the results.", "structure": {"cell": {"a": 7.58, "b": 14.676, "c": 6.781, "beta": 115.24}, "sites": [["Ba", "4e", 0.1794, 0.1222, 0.2132], ["V", "4e", 0.4807, 0.6498, 0.7006], ["As", "4e", 0.1678, 0.6814, 0.8984], ["As", "4e", 0.279, 0.5368, 0.2777], ["O", "4e", 0.0436, 0.1962, 0.8105], ["O", "4e", 0.1138, 0.6093, 0.076], ["O", "4e", 0.1511, 0.5124, 0.4169], ["O", "4e", 0.242, 0.7176, 0.5232], ["O", "4e", 0.3562, 0.6213, 0.8892], ["O", "4e", 0.3445, 0.0442, 0.6467], ["O", "4e", 0.3666, 0.2295, 0.6816], ["O", "4e", 0.4808, 0.5987, 0.43]], "relaxed_in": "r²SCAN+U (U = 1 eV on V)", "starting_structure": "a measured one from the Crystallography Open Database"}, "ground_state": {"method": "r²SCAN+U", "program": "dft", "energy_above_hull_meV_per_atom": 9, "magnetic_order": "antiferromagnetic", "kind_of_order_is_decided_in_this_method": false}, "notes_on_the_results": {"notes": ["The anisotropy is not settled, since second variation couldn't be solved, and self-consistent runs alone aren't made for an order of so low a symmetry. The finest k-mesh has 18 points, with a smearing of 0.05 eV.", "The remaining notes are on the crystal's structure and ground state.", "The crystal lies 9 meV per atom above another structure of this formula, one from Alexandria in space group C2/m.", "The magnetic order is undecided, since the lowest states are too close to rank with confidence.", "The gap depends on the order: in r²SCAN+U and on the same k-points, another state, with a net moment of 0.5 μB per formula unit, has a gap that is 0.13 eV narrower."]}, "run_times": {"this_calculation": ["r²SCAN single point with force-theorem magnetic anisotropy, stopped by an error (48 atoms, 18 k-points, spin-polarised): 5.4 min on 16 vCPUs (AMD EPYC).", "r²SCAN single point (48 atoms, 18 k-points, spin-polarised): 1.9 min on 16 vCPUs (AMD EPYC).", "pymatgen, Ewald sums of magnetic dipoles: 1 s on 4 vCPUs (AMD EPYC).", "Together these used 1.9 vCPU-hours."]}}